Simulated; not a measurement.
{"formula": "GaV2O6", "space_group": "Cm", "property": "a calculation that gave no result", "of": {"calculation": "magnetocrystalline anisotropy", "settings": {"functional": "r2SCAN", "self-consistent": false}}, "method": {"name": "magnetocrystalline anisotropy, for the crystal as relaxed in r²SCAN+U (U = 1 eV on V)", "program": "dft"}, "notes": ["The remaining notes are on the crystal's structure and ground state.", "r²SCAN+U can choose the wrong magnetic order, or give one to a crystal that really has none.", "A U can give moments to a compound with one d electron that really has none, as it does the metal SrVO₃, and VO₂, whose ions really pair."], "caution": "The crystal's structure or ground state is in some doubt; see the notes after the results.", "structure": {"cell": {"a": 9.725, "b": 3.319, "c": 6.968, "beta": 95.01}, "sites": [["Ga", "2a", 0, 0, 0], ["V", "2a", 0.2427, 0, 0.6736], ["V", "2a", 0.7269, 0, 0.294], ["O", "2a", 0.091, 0, 0.765], ["O", "2a", 0.1722, 0, 0.3825], ["O", "2a", 0.3675, 0, 0.8583], ["O", "2a", 0.5891, 0, 0.0893], ["O", "2a", 0.7855, 0, 0.5844], ["O", "2a", 0.8737, 0, 0.1889]], "relaxed_in": "r²SCAN+U (U = 1 eV on V)", "starting_structure": "a calculated one from the Alexandria database"}, "ground_state": {"method": "r²SCAN+U", "program": "dft", "energy_above_hull_meV_per_atom": 77, "magnetic_order": "ferromagnetic", "kind_of_order_is_decided_in_this_method": false}, "notes_on_the_results": {"notes": ["The anisotropy is not settled, since second variation couldn't be solved, and self-consistent runs alone aren't made for an order of so low a symmetry. The finest k-mesh has 144 points, with a smearing of 0.05 eV.", "The remaining notes are on the crystal's structure and ground state.", "The magnetic order is undecided, since the lowest states are too close to rank with confidence.", "The gap depends on the order: in r²SCAN+U and on the same k-points, another state, with opposed spins and no net moment, has a gap that is 0.08 eV wider."]}, "run_times": {"this_calculation": ["r²SCAN single point with force-theorem magnetic anisotropy, stopped by an error (9 atoms, 144 k-points, spin-polarised): 29 s on 16 vCPUs (Intel Xeon).", "r²SCAN single point (9 atoms, 144 k-points, spin-polarised): 37 s on 4 vCPUs (AMD EPYC).", "pymatgen, Ewald sums of magnetic dipoles: 1 s on 4 vCPUs (Intel Xeon).", "Together these used 10 vCPU-minutes."]}}